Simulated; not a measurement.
{"formula": "CrSnVO6", "space_group": "P4_2nm", "property": "electric field gradients and quadrupole couplings", "method": {"name": "r²SCAN+U (U = 1 eV on Cr and 1 eV on V)", "program": "dft", "known_error": "In our tests on 74 crystals, none a known magnet or with a U, 83 quadrupole couplings lay typically 10% from the measured ones, but small ones can be far off, and in four salts with nearly degenerate d orbitals Fe's Mössbauer splittings were mostly 1.6 to 3 times too large."}, "notes": ["The gradients are for atoms at rest. Vzz is the tensor's principal value of largest size. A coupling is the size of eQVzz/h, for the isotope's tabulated quadrupole moment Q (Stone, IAEA, INDC(NDS)-0833, 2021). A site's number counts its element's sites in the structure's order.", "Spin–orbit coupling is left out, which can move the gradients at and beside Sn. In our tests it moved some heavy elements' by next to nothing, and Bi's in Bi₂Se₃ by over half.", "The gradients are those of the magnetic state, whose order, uneven filling of the orbitals or slight distortion can give a site a gradient or an asymmetry that the structure's symmetry forbids. Where it makes a site's atoms differ, the largest is given. An NQR line leaves out the hyperfine field of that order, which would split it.", "The remaining notes are on the crystal's structure and ground state.", "In our tests on oxides, the gap in r²SCAN with a U missed measured ones by 0.5 eV on average, and was about as often too wide as too narrow.", "r²SCAN+U can choose the wrong magnetic order, or give one to a crystal that really has none."], "caution": "Some of these results are doubtful; see the notes after them.", "values": {"sites": {"Cr": {"Vzz_1e21_V_per_m2": -0.82, "asymmetry": 0.62, "isotope": "53Cr", "quadrupole_coupling_size_MHz": 2.99, "highest_NQR_line_MHz": 1.59}, "Sn": {"Vzz_1e21_V_per_m2": -3.78, "asymmetry": 0.3}, "V": {"Vzz_1e21_V_per_m2": 1.58, "asymmetry": 0.72, "Vzz_axis": "at right angles to c", "isotope": "51V", "quadrupole_coupling_size_MHz": 1.98, "highest_NQR_line_MHz": 0.402}, "O1": {"Vzz_1e21_V_per_m2": -5.69, "asymmetry": 0.81, "isotope": "17O", "quadrupole_coupling_size_MHz": 3.52, "highest_NQR_line_MHz": 0.96}, "O2": {"Vzz_1e21_V_per_m2": -6.17, "asymmetry": 0.29, "isotope": "17O", "quadrupole_coupling_size_MHz": 3.82, "highest_NQR_line_MHz": 1.13}, "O3": {"Vzz_1e21_V_per_m2": -7.42, "asymmetry": 0.49, "isotope": "17O", "quadrupole_coupling_size_MHz": 4.59, "highest_NQR_line_MHz": 1.32}}}, "structure": {"cell": {"a": 4.593, "c": 8.989}, "sites": [["Cr", "2a", 0, 0, 0], ["Sn", "2a", 0, 0, 0.3316], ["V", "2a", 0, 0, 0.6664], ["O", "4c", 0.1848, 0.1848, 0.8247], ["O", "4c", 0.1958, 0.1958, 0.512], ["O", "4c", 0.2062, 0.2062, 0.1607]], "relaxed_in": "r²SCAN+U (U = 1 eV on Cr and 1 eV on V)", "starting_structure": "a calculated one from the Alexandria database"}, "ground_state": {"method": "r²SCAN+U", "program": "dft", "energy_above_hull_meV_per_atom": 92, "magnetic_order": "antiferromagnetic"}, "notes_on_the_results": {"notes": ["By Löwdin's projections, V's d orbitals hold 3.05 electrons, and dxy + dx²−y² − (dxz + dyz)/2 − dz² is +0.09, with z along the axis of Vzz. These counts move charge from anions to cations, so they compare only between sites with like neighbours, and to about 0.03 electron. A positive imbalance makes Vzz more positive, but uneven p orbitals, which aren't counted, often outweigh it.", "Where the asymmetry is near 1, Vzz's sign and axis say little."]}, "run_times": {"this_property": ["r²SCAN+U single point with electric field gradients (36 atoms, 128 k-points, spin-polarised): 46 s on 16 vCPUs (AMD EPYC).", "r²SCAN+U single point (36 atoms, 128 k-points, spin-polarised): 35 s on 16 vCPUs (AMD EPYC).", "Together these used 22 vCPU-minutes."]}}